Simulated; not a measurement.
{"formula": "AgGaSe2", "space_group": "I-42d", "property": "point defect", "of": {"defect": "interstitial Ag"}, "method": {"name": "r²SCAN supercell at one k-point, searched from several starting structures in PBEsol, corrected for its size, and set against HSE06's band edges", "program": "VASP 6.6.1, with our DFT code for the band edges and the permittivity, and pydefect 0.10.1 for the correction", "known_error": "This sort of defect wasn't checked systematically, but donors' levels deeper than 0.1 eV were 0.4 eV from measured ones on average, and anion vacancies' 0.6 eV; formation energies were 0.5 eV off for Schottky and Frenkel pairs, nearly all in halides, and a like calculation of neutral oxygen vacancies was 0.8 eV off."}, "notes": ["Charges from +3 to −1 were calculated, in a supercell of 48 atoms whose images lie 11.0 Å apart. There, at one mean-value k-point, away from Γ, VASP relaxed eight defect structures with PBEsol, and then, with r²SCAN, the best at each charge that the defect held. A relaxation stops, often at its first step in the second functional, once it is predicted to gain under 4 meV more in the first or 8 meV in the second, and that gain is counted. One that runs out of steps may have up to 50 meV left. The size correction (after Kumagai and Oba) uses a static permittivity of 10.6.", "Where Ag has a partly filled d or f shell, its levels are less sure, since r²SCAN misplaces such a shell.", "Only its likeliest places were calculated, so a lower one may have been missed. Only the nearest neighbours are listed, so longer bonds may be left out.", "The remaining notes are on the crystal's structure and ground state.", "r²SCAN puts Cu's and Ag's filled d levels too high, so such a compound's gap is typically 0.6 to 1.1 eV too narrow, and can close."], "values": {"host_band_gap_eV": 1.4, "stable_charges": [1, 0], "transition_levels": [{"charges": "+1/0", "above_valence_band_eV": 1.39, "below_conduction_band_eV": 0.01, "kind": "shallow donor"}], "formation_energy_with_fermi_level_at_valence_band_top_eV": {"+1": 0.34, "0": 1.73}, "formation_energy_with_fermi_level_in_mid_gap_eV": 1.04, "growth_for_these_energies": {"favours_the_defect": "most", "chemical_potentials_from_elements_at_0_K_eV": {"Ag": 0.0}, "in_equilibrium_with": ["elemental Ag"]}, "opposite_growth": {"chemical_potentials_from_elements_at_0_K_eV": {"Ag": -0.41}, "in_equilibrium_with": ["elemental Se", "solid Ga₂Se₃ from the Materials Project"], "adds_to_formation_energy_eV": 0.41}}, "structure": {"cell": {"a": 6.016, "c": 10.995}, "sites": [["Ag", "4a", 0, 0, 0], ["Ga", "4b", 0, 0, 0.5], ["Se", "8d", 0.2823, 0.25, 0.125]], "relaxed_in": "r²SCAN", "starting_structure": "a measured one from the Crystallography Open Database"}, "ground_state": {"method": "r²SCAN", "program": "our DFT code", "energy_above_hull_meV_per_atom": 0, "magnetic_order": "none"}, "notes_on_the_results": {"notes": ["Aligned by the mean electrostatic potential, HSE06's valence-band top lies 0.36 eV below r²SCAN's, and its conduction-band bottom 0.23 eV above r²SCAN's, whose gap is 0.81 eV with the supercell's settings. Unless it is said below, a deep level stays put while those edges move, so its depth changes by that edge's shift.", "The level (+1/0) is shallow: no deeper state of its electron was found by a search that began in PBEsol, and a hydrogen-like model with a calculated band mass of 0.12 free-electron masses binds it by roughly 0.014 eV.", "At a charge of +1, it has 4 Se at 2.67 to 2.70 Å, 3 Ag at 2.80 to 2.90 Å and 3 Ga at 2.98 to 3.14 Å."]}, "run_times": {"this_property": ["Our DFT code, r²SCAN single point (8 atoms, 75 k-points): 5 s on 4 vCPUs (Intel Xeon 6975P-C).", "Our DFT code, HSE06 single point with band energies (8 atoms, 75 k-points, bands at 2 k-points): 47 s on 16 vCPUs (AMD EPYC).", "Our DFT code, r²SCAN single point with band energies (8 atoms, 5×5×5 k-mesh, bands at 4 k-points): 12 s on 4 vCPUs (AMD EPYC).", "Our DFT code, r²SCAN DFPT Γ-point phonons, permittivity and Born charges with their ground state (8 atoms, 5×5×5 k-mesh, 5×5×5 k-mesh for the density and further k-points of its own for the field's response): 45 s on 16 vCPUs (AMD EPYC).", "pydefect, finite-size charge corrections, 8 runs: 2 to 3 s each on 4 vCPUs (AMD EPYC), summing to 17 s.", "Its runs, timed or not, include those on the perfect crystal, and any on an element, but not those behind its hull of competing phases."]}}